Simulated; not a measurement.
{"formula": "CaLa2Ag9", "space_group": "R-3m", "property": "Bader charges", "method": {"name": "r²SCAN, with Bader's analysis of the density", "program": "our DFT code", "known_error": "In our tests on over 100 crystals, our DFT code's and VASP's mean charges of an element differed by 0.01 e in the median, and by about 0.3 e at most, in perchlorates, where our DFT code's match a calculation with all the electrons."}, "notes": ["Sites are numbered by element in the order of the structure's list, and are given only where an element's atoms differ by 0.05 e or more.", "A Bader charge is not an oxidation state: in a salt it's usually smaller, and in an alloy it also counts how the atoms share the space.", "Our own script averages the atoms' charges, and gives any maximum of the density on a bond between two like atoms of a non-metal or metalloid to those atoms.", "Electrons between the atoms, as in an electride, count as an atom's unless the density has a maximum there."], "structure": {"cell": {"a": 5.68, "c": 28.145}, "sites": [["Ca", "3a", 0, 0, 0], ["La", "6c", 0, 0, 0.1436], ["Ag", "3b", 0, 0, 0.5], ["Ag", "6c", 0, 0, 0.3327], ["Ag", "18h", 0.1665, 0.8335, 0.2511]], "relaxed_in": "r²SCAN", "starting_structure": "a calculated one from the Alexandria database"}, "values": {"mean_charges_e": {"Ca": 1.45, "La": 1.29, "Ag": -0.45}, "charges_of_unlike_sites_e": {"Ag1": -0.65, "Ag2": -0.34, "Ag3": -0.45}, "mean_basin_volumes_Å3": {"Ca": 15.8, "La": 24.1, "Ag": 22.0}}, "ground_state": {"method": "r²SCAN", "program": "our DFT code", "energy_above_hull_meV_per_atom": 75, "magnetic_order": "none"}, "run_times": {"this_property": ["Our DFT code, r²SCAN single point with Bader charges (12 atoms, 392 k-points): 52 s on 4 vCPUs (Intel Xeon)."]}}